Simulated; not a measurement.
{"material": "amorphous Hf₅₁Al₂₆Ti₂₃ oxide", "nominal_atomic_percent": {"Al": 9.06, "Hf": 17.77, "O": 65.16, "Ti": 8.01}, "how_its_cells_were_made": "The learned potential PET-MAD-S 1.6 cooled 6 melts of about 100 atoms (starting temperature 4000 to 4400 K) at 88 to 97 K/ps, with its pressure corrected to DFT's, to 45% of their starting temperature, and then to 300 K in a few ps. VASP, in r²SCAN+rVV10 without spin, then relaxed each glass's atoms and volume at 0 K. Springs kept the hot anions from pairing. So fast a quench leaves more disorder than a real glass has, and the composition may really crystallise or unmix.", "cell": "Number 4 of 6. One cell's values scatter about the glass's.", "atoms_in_the_cell": {"Al": 8, "Hf": 18, "O": 64, "Ti": 8}, "structure": {"method": "A learned potential's quench, last relaxed in r²SCAN+rVV10 by our DFT code.", "cubic_cell_side_angstrom": 10.518, "positions_angstrom": {"Al": [[0.6, 7.96, 2.26], [2.92, 3.72, 6.8], [0.46, 2.7, 1.77], [10.45, 0.29, 0.99], [8.45, 8.9, 2.39], [5.97, 1.29, 8.15], [1.19, 3.93, 9.5], [3.44, 9.47, 2.89]], "Hf": [[1.56, 5.03, 3.9], [8.74, 5.33, 3.07], [4.74, 4.35, 2.26], [2.75, 7.06, 0.62], [3.04, 1.52, 0.74], [4.84, 6.14, 5.99], [5.86, 7.07, 3.12], [7.32, 4.71, 0.18], [6.14, 2.83, 5.11], [8.04, 0.17, 5.67], [9.29, 7.7, 5.03], [0.54, 0.19, 5.64], [7.5, 5.12, 7.57], [3.46, 1.84, 4.16], [0.03, 5.34, 6.77], [4.81, 9.55, 5.97], [7.71, 8.15, 7.98], [4.14, 4.25, 9.31]], "O": [[5.24, 2.76, 3.33], [7.68, 3.68, 8.98], [5.35, 7.87, 4.94], [10.21, 5.75, 4.72], [5.42, 0.47, 0.32], [4.09, 3.12, 5.67], [1.51, 3.11, 0.48], [5.57, 5.33, 10.07], [3.61, 8.24, 7.04], [1.82, 1.54, 5.19], [7.21, 1.21, 4.05], [3.82, 5.15, 7.44], [0.61, 8.78, 4.67], [3.64, 0.67, 2.48], [7.53, 1.13, 9.12], [0.17, 5.33, 8.89], [7.06, 2.86, 1.11], [3.13, 9.43, 4.65], [1.51, 4.29, 5.92], [2.76, 6.5, 5.08], [4.8, 10.45, 7.89], [7.18, 7.85, 1.65], [8.77, 6.55, 6.78], [7.98, 6.25, 9.34], [10.48, 3.86, 2.97], [4.95, 0.84, 5.14], [4.33, 8.38, 10.33], [9.13, 5.33, 0.97], [0.53, 7.26, 0.54], [9.54, 7.34, 2.89], [2.04, 8.28, 9.32], [4.25, 6.32, 1.81], [0.81, 7.21, 6.84], [0.1, 10.43, 9.82], [2.37, 3.27, 8.39], [10.07, 9.42, 1.91], [6.83, 8.88, 9.59], [10.28, 2.78, 9.09], [9.07, 3.93, 6.91], [7.99, 3.6, 4.03], [9.58, 8.06, 8.98], [6.96, 1.72, 6.68], [2.52, 5.35, 10.12], [7.63, 6.55, 4.23], [9.68, 1.02, 4.29], [5.08, 2.69, 8.58], [6.25, 6.83, 7.38], [5.01, 8.84, 2.41], [6.73, 5.21, 2.15], [1.48, 9.84, 7.19], [9.58, 1.1, 6.84], [4.99, 5.4, 4.09], [2.22, 8.73, 1.9], [2.9, 0.28, 9.77], [2.81, 3.64, 3.13], [4.14, 3.2, 0.66], [6.77, 9.46, 6.64], [7.61, 10.28, 1.44], [9.44, 1.75, 1.48], [1.29, 1.11, 1.8], [8.18, 9.21, 4.13], [6.24, 4.55, 6.19], [9.24, 9.15, 6.53], [1.58, 6.39, 2.52]], "Ti": [[6.02, 9.1, 0.68], [7.08, 1.2, 0.41], [2.11, 8.01, 5.83], [3.59, 9.36, 8.95], [8.93, 2.38, 8.12], [0.56, 9.15, 8.68], [8.58, 2.03, 3.26], [9.8, 6.47, 10.04]]}}, "density": {"method": "The volume that VASP's r²SCAN+rVV10 gave after the learned potential's quench.", "known_error": "It was 4% from the measured density (root mean square) in 45 oxide glasses and dense films.", "g_per_cm3": 6.9}, "thermal_conductivity": {"method": "Calculated by the harmonic theory of Allen and Feldman, in r²SCAN+rVV10 without spin, by our plane-wave PAW DFT code. That relaxed the cell's atoms again at its volume, to 0.003 eV/Å, and found its force constants by perturbation theory, at 500 eV and Γ. They were interpolated to 4×4×4 wavevectors, with the long-ranged forces of the Born charges. A mode's diffusivity sums its couplings to the others by the heat flux, and we gave that sum's delta function a Gaussian's standard deviation of 1.3 meV, which is four spacings of the lower half of the modes. The modes have Bose–Einstein statistics, and the structure is frozen at every temperature. Anharmonicity, the long free paths of sound waves, any electrons' heat and a film's interfaces are left out.", "known_error": "It usually reads low, and it failed its check on films. For about 55 bulk oxide glasses at room temperature, it gave a median 0.8 of the measured value, and 0.65 to 1.1 for eight in ten. About a quarter of those were measured as diffusivities, which we multiplied by our own heat capacities. For 19 oxide and nitride films the median was 0.8 too, but that range was 0.5 to 1.6, and it predicted the changes between one laboratory's films no better than assuming none. In–Zn and In–Ga–Zn oxides read 0.45 to 0.75, and no oxide of Hf or Zr could be checked. Other temperatures are nearly unchecked, and the cold values can be much lower still, as Si₃N₄'s was at 100 K.", "cautions": ["Some of these results are doubtful; see the notes after them."], "at_300_k_w_per_m_k": 0.869, "along_x_y_and_z_at_300_k_w_per_m_k": [0.931, 0.836, 0.841], "by_temperature_w_per_m_k": {"100 K": 0.398, "150 K": 0.566, "200 K": 0.697, "250 K": 0.796, "300 K": 0.869, "400 K": 0.964, "500 K": 1.02, "600 K": 1.05}, "notes_on_the_results": {"cautions": ["In this cell, some interpolated modes away from Γ are imaginary, and are left out."]}}, "dielectric_response": {"method": "Perturbation theory in r²SCAN+rVV10 by our DFT code, on a shifted 2×2×2 mesh, with the ions' part from the harmonic modes at Γ. One soft mode can dominate that part in a cell.", "known_error": "These weren't themselves checked against measurements. In 356 oxide cells both constants were a median 2% above those of a method in VASP, whose static constant erred by about 25% against measured oxides. That one was 1.6 to 1.8 times too high for five of nine films with much La or Zr, and only 0.4 to 0.6 of the four highest measured constants, those of Nb₂O₅, SrTa₂O₆, LaLuO₃ and a bismuth borate.", "electronic_dielectric_constant": 4.25, "static_dielectric_constant": 32.1, "mean_born_charges_e": {"Al": 3.06, "Hf": 5.08, "O": -2.38, "Ti": 4.51}}, "run_times": ["r²SCAN+rVV10 relaxation, perturbation theory with a field and Allen–Feldman sums in our DFT code (98 atoms): 752 s on 16 vCPUs (AMD EPYC)."]}